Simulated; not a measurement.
{"formula": "La2ZnCoO6", "space_group": "R-3", "property": "a calculation that gave no result", "of": {"calculation": "magnetocrystalline anisotropy", "settings": {"functional": "r2SCAN", "self-consistent": false}}, "method": {"name": "magnetocrystalline anisotropy, for the crystal as relaxed in r²SCAN+U (U = 2.3 eV on Co)", "program": "dft"}, "notes": ["The remaining notes are on the crystal's structure and ground state.", "In our tests on oxides, the gap in r²SCAN with a U missed measured ones by 0.5 eV on average, and was about as often too wide as too narrow.", "r²SCAN+U can choose the wrong magnetic order, or give one to a crystal that really has none."], "caution": "The crystal's structure or ground state is in some doubt; see the notes after the results.", "structure": {"cell": {"a": 5.52, "c": 13.184}, "sites": [["La", "6c", 0, 0, 0.2507], ["Zn", "3a", 0, 0, 0], ["Co", "3b", 0, 0, 0.5], ["O", "18f", 0.0161, 0.449, 0.2478]], "relaxed_in": "r²SCAN+U (U = 2.3 eV on Co)", "starting_structure": "a calculated one from the Open Quantum Materials Database"}, "ground_state": {"method": "r²SCAN+U", "program": "dft", "energy_above_hull_meV_per_atom": 0, "magnetic_order": "antiferromagnetic"}, "notes_on_the_results": {"notes": ["The anisotropy is not settled, since second variation comes out unstable, and self-consistent runs alone aren't made for an order of so low a symmetry. The finest k-mesh has 196 points, with a smearing of 0.1 eV. An unstable response may be the method's fault, or the calculated collinear order may be no minimum.", "The remaining notes are on the crystal's structure and ground state.", "The crystal's relaxation moved far from the starting structure.", "The crystal's relaxation began in space group P-1 with 10 atoms in the primitive cell, and ended within 0.03 Å of the higher symmetry of space group R-3."]}, "run_times": {"this_calculation": ["r²SCAN single point with force-theorem magnetic anisotropy, stopped by an error, 3 runs (20 atoms, 48 k-points, spin-polarised): 51 s to 3.6 min each on 16 vCPUs (AMD EPYC), summing to 5.3 min.", "r²SCAN single point, 3 runs (20 atoms, spin-polarised): from 36 s (48 k-points) to 7.8 min (196 k-points) on 16 vCPUs (AMD EPYC), summing to 10 min.", "pymatgen, Ewald sums of magnetic dipoles: 1 s on 4 vCPUs (Intel Xeon).", "Together these used 4.1 vCPU-hours."]}}